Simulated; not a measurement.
{"material": "amorphous Si₇₉La₂₁ oxynitride with 21% N", "family": "silicate glasses and oxynitrides", "design": {"base": "Si", "second": "La", "second_percent": 21, "third": null, "third_percent": 0, "fourth": null, "fourth_percent": 0, "nitrogen": 21}, "nominal_atomic_percent": {"La": 7.74, "N": 13.26, "O": 49.9, "Si": 29.1}, "method": "One cell of this glass, which learned potentials quenched from the melt and DFT then relaxed. One cell's values scatter about the glass's. Springs kept the hot anions from pairing. So fast a quench leaves more disorder than a real glass has, and the composition may really crystallise or unmix. VASP then calculated the cells in r²SCAN+rVV10 at one k-point, without spin. A cell counts as relaxed if no force is over 0.15 eV/Å. A learned potential proposes how the ions follow a strain or a field, and directions in which it slides are pinned. That can leave one cell's modulus a fifth too high. The moduli are Voigt's averages, an upper bound. Neighbours are counted within 1.32 times the cation's usual distance to its three nearest anions, and their means are over the cations. The mean bond length averages each kind of bond's median. The formation energy is from the elements' crystals and molecules, whose runs had their own cutoff and k-meshes, with no correction. ε∞ and the Born charges are plain r²SCAN's. The spectrum is VASP's r²SCAN+U, with a U of 3 eV on La's 4f shell, in Dudarev's form. It is of independent electrons on a 2×2×2 mesh, with the empty bands raised by HSE06's shift from r²SCAN+U's levels. Tauc's line is fitted where α is 30,000 to 200,000 per cm, and no gap is given where it ends well below the cells' lowest transitions. The index is at 633 nm, from ε∞ in a finite field, with that spectrum's dispersion.", "check_against_measurements": {"summary": "Against measurements on dense films and bulk glasses of oxides and oxynitrides, this method's mean error, and its root-mean-square error in a change, were: density 1% low and 5% (45 cases); Young's modulus 18% low and 21% (29 cases); index 1% high and 3% (34 cases); dielectric constant κ 3% low and 37% (76 cases); Tauc gap 13% low and 23% (31 cases, and 1 with no value). Over amorphous materials of all sorts, they were 1% high and 2% for 50 bond lengths, and 1% high and 13% for 53 coordination numbers. No formation energy or thermal conductivity was compared. Those cases had no U on La, so the Tauc gap and the index with it haven't been compared with measurements.", "properties": {"density": {"bar": "met", "least_change_taken_as_resolved": "12%"}, "Young's modulus": {"bar": "missed, with an error in a change of 21% (23% among films), against a bar of 11% and 64% for predicting no change", "least_change_taken_as_resolved": "26%"}, "refractive index": {"bar": "missed, with an error in a change of 4.1% among films, against a bar of 3.5% and 19% for predicting no change", "least_change_taken_as_resolved": "7%"}, "dielectric constant κ": {"bar": "missed, with an error in a change of 37% (45% among films), against a bar of 15% and 90% for predicting no change", "least_change_taken_as_resolved": "57%"}, "Tauc gap": {"bar": "missed, with an error in a change of 23%, against a bar of 9% and 39% for predicting no change", "least_change_taken_as_resolved": "26%"}, "mean bond length": {"bar": "missed, with an error in a change of 2.7% among films, against a bar of 2% and 22% for predicting no change", "least_change_taken_as_resolved": "4%"}, "mean coordination number": {"bar": "missed, with an error in a change of 13% (15% among films), against a bar of 10% and 69% for predicting no change", "least_change_taken_as_resolved": "17%"}}}, "atoms_in_the_cell": {"La": 8, "N": 12, "O": 48, "Si": 27}, "density_g_per_cm3": 3.719, "youngs_modulus_gpa": 116.482, "mean_coordination": 4.686, "mean_bond_length_angstrom": 1.962, "formation_energy_ev_per_atom": -2.765, "static_dielectric_constant": 9.313, "refractive_index": 1.777, "tauc_gap_ev": 5.086, "bulk_modulus_gpa": 81.793, "shear_modulus_gpa": 46.126, "electronic_dielectric_constant": 3.092, "hse06_gap_between_levels_at_gamma_ev": 4.349, "failures": [], "structure_from_the_learned_potential": {"cubic_cell_side_angstrom": 10.781, "positions_angstrom": {"La": [[1.571, 9.971, 1.43], [2.568, 4.519, 5.169], [8.91, 1.145, 9.243], [6.018, 2.422, 4.388], [2.633, 5.888, 8.815], [4.312, 8.914, 7.133], [5.53, 0.46, 0.655], [8.354, 6.252, 5.616]], "N": [[6.091, 2.838, 0.867], [5.637, 2.437, 6.759], [0.333, 6.579, 4.655], [8.099, 1.364, 5.484], [2.745, 8.193, 2.644], [0.382, 7.227, 1.73], [4.13, 0.343, 8.142], [2.186, 5.278, 2.619], [2.246, 10.534, 10.056], [2.941, 6.877, 0.337], [8.546, 7.626, 0.578], [2.271, 8.761, 5.325]], "O": [[6.072, 0.336, 3.036], [5.836, 3.68, 9.082], [8.573, 4.02, 6.114], [3.834, 4.397, 7.428], [6.304, 5.187, 7.084], [7.85, 0.696, 0.584], [4.767, 6.965, 8.418], [3.914, 2.111, 10.182], [7.39, 6.374, 9.163], [10.418, 3.36, 9.09], [6.671, 8.643, 2.429], [6.795, 7.69, 6.936], [3.474, 0.686, 1.93], [6.73, 6.255, 4.155], [5.763, 7.135, 0.2], [4.856, 4.423, 4.398], [10.189, 5.778, 10.307], [4.909, 5.998, 2.256], [8.981, 7.465, 3.285], [4.302, 4.777, 10.74], [10.213, 2.022, 7.081], [1.03, 3.936, 0.347], [0.123, 10.154, 8.409], [7.4, 5.239, 0.864], [0.357, 8.34, 10.182], [0.21, 9.114, 3.629], [7.42, 9.544, 4.742], [1.79, 0.313, 3.747], [10.676, 8.109, 6.736], [3.639, 2.097, 4.358], [9.015, 9.753, 2.16], [9.755, 1.422, 2.448], [10.461, 4.102, 2.375], [4.772, 9.214, 4.343], [1.784, 2.599, 2.543], [1.788, 1.932, 8.484], [6.189, 10.603, 6.662], [0.273, 10.54, 5.818], [2.182, 6.454, 6.605], [6.649, 0.936, 8.983], [2.266, 8.408, 8.342], [8.757, 10.003, 7.049], [8.033, 3.34, 2.718], [10.172, 2.823, 4.546], [8.94, 3.352, 0.226], [10.32, 0.262, 0.224], [4.088, 6.798, 4.644], [1.153, 4.088, 7.026]], "Si": [[2.987, 1.028, 9.176], [7.537, 3.657, 1.145], [8.242, 8.347, 2.116], [1.16, 7.412, 5.859], [9.198, 2.567, 5.852], [10.318, 4.154, 10.501], [5.619, 1.04, 7.689], [5.025, 3.355, 10.433], [9.613, 2.906, 3.046], [1.299, 4.053, 1.989], [2.817, 1.495, 3.16], [0.632, 2.87, 7.853], [1.185, 9.92, 4.65], [7.679, 10.627, 5.945], [5.229, 5.871, 3.828], [4.458, 6.255, 0.723], [5.364, 3.888, 7.515], [6.206, 9.651, 3.656], [6.272, 6.58, 7.958], [10.64, 7.498, 3.358], [10.255, 7.253, 0.282], [10.342, 9.678, 6.979], [9.203, 0.357, 1.371], [2.144, 6.797, 1.838], [7.275, 6.589, 10.76], [3.453, 8.218, 4.105], [1.34, 9.351, 9.236]]}}, "structure_relaxed_by_dft": {"cubic_cell_side_angstrom": 10.78, "positions_angstrom": {"La": [[1.525, 9.974, 1.445], [2.577, 4.522, 5.169], [8.902, 1.143, 9.234], [6.026, 2.418, 4.42], [2.634, 5.885, 8.816], [4.307, 8.905, 7.119], [5.519, 0.457, 0.659], [8.353, 6.245, 5.605]], "N": [[6.083, 2.837, 0.872], [5.647, 2.435, 6.778], [0.336, 6.58, 4.654], [8.108, 1.342, 5.471], [2.749, 8.204, 2.631], [0.383, 7.253, 1.733], [4.123, 0.336, 8.146], [2.191, 5.286, 2.609], [2.251, 10.532, 10.079], [2.94, 6.886, 0.331], [8.547, 7.623, 0.564], [2.274, 8.761, 5.318]], "O": [[6.07, 0.354, 3.055], [5.837, 3.692, 9.094], [8.546, 4.001, 6.076], [3.833, 4.396, 7.438], [6.305, 5.183, 7.077], [7.832, 0.686, 0.6], [4.775, 6.967, 8.411], [3.91, 2.116, 10.182], [7.389, 6.354, 9.16], [10.416, 3.362, 9.092], [6.673, 8.674, 2.401], [6.818, 7.687, 6.931], [3.475, 0.675, 1.935], [6.722, 6.294, 4.147], [5.766, 7.14, 0.193], [4.872, 4.429, 4.399], [10.205, 5.776, 10.303], [4.909, 6.004, 2.25], [8.973, 7.464, 3.279], [4.292, 4.783, 10.741], [10.195, 2.019, 7.09], [1.038, 3.929, 0.34], [0.121, 10.158, 8.423], [7.401, 5.236, 0.877], [0.365, 8.336, 10.178], [0.207, 9.114, 3.65], [7.428, 9.529, 4.738], [1.781, 0.318, 3.745], [10.681, 8.114, 6.739], [3.64, 2.101, 4.362], [9.062, 9.737, 2.134], [9.755, 1.415, 2.455], [10.465, 4.097, 2.364], [4.778, 9.212, 4.336], [1.788, 2.601, 2.546], [1.782, 1.922, 8.486], [6.181, 10.601, 6.652], [0.286, 10.556, 5.837], [2.179, 6.457, 6.611], [6.645, 0.914, 8.985], [2.267, 8.428, 8.327], [8.754, 9.999, 7.058], [8.036, 3.339, 2.728], [10.191, 2.812, 4.55], [8.938, 3.346, 0.235], [10.305, 0.288, 0.204], [4.072, 6.798, 4.633], [1.149, 4.079, 7.023]], "Si": [[2.983, 1.023, 9.187], [7.532, 3.65, 1.15], [8.245, 8.349, 2.102], [1.161, 7.415, 5.854], [9.195, 2.55, 5.842], [10.315, 4.148, 10.507], [5.61, 1.03, 7.695], [5.021, 3.36, 10.442], [9.621, 2.904, 3.05], [1.309, 4.055, 1.982], [2.815, 1.492, 3.162], [0.626, 2.862, 7.856], [1.183, 9.93, 4.661], [7.677, 10.611, 5.946], [5.228, 5.881, 3.822], [4.458, 6.265, 0.719], [5.367, 3.887, 7.525], [6.215, 9.654, 3.653], [6.282, 6.576, 7.951], [10.632, 7.5, 3.362], [10.256, 7.255, 0.283], [10.344, 9.685, 6.989], [9.197, 0.362, 1.369], [2.144, 6.805, 1.832], [7.279, 6.579, 10.758], [3.452, 8.226, 4.094], [1.346, 9.358, 9.245]]}}, "run_times": ["melt and quench on the learned potential PET-MAD-S 1.6 (with VASP's single points, to correct its pressure), 6 runs (95 to 103 atoms): 5,877 to 8,955 s each on 4 vCPUs (AMD EPYC).", "r²SCAN+rVV10 relaxation in VASP, 6 runs (95 to 103 atoms): 268 to 1,164 s each on 16 vCPUs (AMD EPYC, Intel Xeon).", "r²SCAN response to a field in VASP, 4 runs (95 to 103 atoms): 1,688 to 2,919 s each on 16 vCPUs (AMD EPYC).", "r²SCAN+rVV10 force constants in VASP, 4 runs (95 to 103 atoms): 593 to 1,526 s each on 16 vCPUs (AMD EPYC, Intel Xeon).", "r²SCAN+rVV10 elastic constants in VASP, 6 runs (95 to 103 atoms): 773 to 1,616 s each on 16 vCPUs (AMD EPYC, Intel Xeon).", "HSE06 levels in VASP, 4 runs (95 to 103 atoms): 157 to 369 s each on 16 vCPUs (AMD EPYC, Intel Xeon).", "r²SCAN response to a field in VASP (again, by damped steps, as the Born charges had missed their sum rule) (98 atoms): 2,802 s on 16 vCPUs (AMD EPYC).", "r²SCAN+U levels in VASP, 4 runs (95 to 103 atoms): 144 to 195 s each on 4 vCPUs (AMD EPYC, Intel Xeon).", "r²SCAN+U optical spectrum in VASP, 4 runs (95 to 103 atoms): 647 to 896 s each on 16 vCPUs (AMD EPYC, Intel Xeon)."]}